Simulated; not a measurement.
{"formula": "NiPdCuSn", "space_group": "I-4m2", "property": "relaxed structure and formation energy", "method": {"name": "r²SCAN", "program": "dft", "known_error": "On alloys and other crystals with few anions or none in our tests, it missed measured formation enthalpies by 0.05 eV per atom and volumes by 1.5% on average. Its competing phases and elements may have used any of our builds. Put on one zero, their energies agreed within 0.13 meV per atom in nine of ten, but about one magnetic run in fifty ended in another state."}, "notes": ["A learned potential took the relaxation's first steps, and DFT finished it. No distortion of lower symmetry was looked for, except any that an order of spins or orbitals brings, so the crystal may be unstable against one.", "The values with spin–orbit coupling rest on a further run, with no atom moved. All the others leave it out.", "The hull is built from a list of measured and predicted phases of these elements, in the same method. Most of those were relaxed by a learned potential and then loosely by DFT, which in a few left the potential's cell as it was.", "In our tests the cohesive energies of 22 transition metals missed by 0.4 eV per atom on average, and a compound carries its elements' errors in proportion.", "The states at the Fermi level are averaged over about 0.1 eV.", "Our list of phases has no other structure of this formula, so none was compared.", "r²SCAN puts grey tin, the reference for Sn, about 0.1 eV per atom too far below white tin, the metal (against the real difference in Mehl et al., arXiv:2010.07168). So a metal's formation energy can be about 0.1 eV too high for each Sn atom, as our fit to measured intermetallics also finds, with a wide scatter. That changes its energy above the hull only where elemental Sn is a competing phase."], "values": {"formation_energy_eV_per_atom": -0.212, "energy_above_hull_meV_per_atom": 53, "cohesive_energy_eV_per_atom": 4.19, "band_gap_eV": 0.0, "states_at_fermi_level_per_eV_per_atom": 0.42, "unenhanced_sommerfeld_coefficient_mJ_per_K2_per_mol_of_atoms": 0.98, "density_g_per_cm3": 10.17, "volume_Å3_per_atom": 14.18, "magnetic_order": "none", "formation_energy_with_spin_orbit_eV_per_atom": -0.21, "band_gap_with_spin_orbit_eV": 0.0, "states_at_fermi_level_with_spin_orbit_per_eV_per_atom": 0.42, "dimensions_of_bonding": 3, "is_polar": false, "nearest_neighbours_Å": {"Ni–Cu": 2.69, "Ni–Sn": 2.69, "Pd–Cu": 2.69}, "neighbours": {"Ni": "4 Cu at 2.69 Å, 4 Sn at 2.69 Å and 4 Pd at 2.77 Å [cuboctahedron]", "Pd": "4 Cu at 2.69 Å, 4 Sn at 2.69 Å and 4 Ni at 2.77 Å [cuboctahedron]", "Cu": "4 Ni at 2.69 Å, 4 Pd at 2.69 Å and 4 Sn at 2.77 Å [cuboctahedron]", "Sn": "4 Ni at 2.69 Å, 4 Pd at 2.69 Å and 4 Cu at 2.77 Å [cuboctahedron]"}, "shortest_distances_of_other_pairs_Å": {"Ni–Ni": 3.92, "Pd–Pd": 3.92, "Cu–Cu": 3.92, "Sn–Sn": 3.92}, "lowest_mixture_of_other_formulas": [{"formula": "Pd2Sn", "space_group": "Pnma", "share_of_atoms": 0.375, "formation_energy_eV_per_atom": -0.528, "structure_is_from": "the Materials Project"}, {"formula": "Ni3Sn2", "space_group": "Pnma", "share_of_atoms": 0.312, "formation_energy_eV_per_atom": -0.215, "structure_is_from": "the Materials Project"}, {"formula": "Cu", "share_of_atoms": 0.25}, {"formula": "Ni", "share_of_atoms": 0.062}], "energy_above_that_mixture_meV_per_atom": 53}, "structure": {"cell": {"a": 3.92, "c": 7.385}, "sites": [["Ni", "2a", 0, 0, 0], ["Pd", "2b", 0, 0, 0.5], ["Cu", "2c", 0, 0.5, 0.25], ["Sn", "2d", 0, 0.5, 0.75]], "relaxed_in": "r²SCAN", "before_relaxation": {"source": "a calculated one from the Alexandria database", "space_group": "I-4m2", "cell": {"a": 3.999, "c": 7.349}, "sites": [["Ni", "2a", 0, 0, 0], ["Pd", "2b", 0, 0, 0.5], ["Cu", "2c", 0, 0.5, 0.25], ["Sn", "2d", 0, 0.5, 0.75]]}}, "notes_on_the_results": {"notes": ["The formation energy is relative to ferromagnetic fcc Ni, fcc Pd (ferromagnetic in r²SCAN, unlike the real metal; the moments lower that metal by about 10 meV per Pd atom), fcc Cu and grey Sn.", "No lower state came from starting with parallel or opposed spins."]}, "run_times": {"relaxation_and_ground_state": ["The learned potential PET-OMat, first guess at the structure, which DFT may not use (4 atoms): 8 s on 4 vCPUs (AMD EPYC).", "r²SCAN single point, 8 runs: from 7 s (4 atoms, 147 k-points, spin-polarised) to 29 s (8 atoms, 300 k-points, spin-polarised, light settings) on 4 vCPUs (AMD EPYC), summing to 1.9 min.", "r²SCAN relaxation (4 atoms, 800 k-points, 7 steps): 14 s on 4 vCPUs (AMD EPYC).", "r²SCAN relaxation (4 atoms, 3,888 k-points, 6 steps): 16 s on 16 vCPUs (AMD EPYC).", "r²SCAN single point with band energies (4 atoms, 800 k-points, bands at 301 k-points): 19 s on 4 vCPUs (AMD EPYC).", "r²SCAN single point with density of states (4 atoms, 15×15×15 k-mesh): 26 s on 4 vCPUs (AMD EPYC).", "r²SCAN+SOC single point with density of states (4 atoms, 15×15×15 k-mesh): 31 s on 16 vCPUs (AMD EPYC).", "Together these used 25 vCPU-minutes."]}}